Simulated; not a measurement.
{"fragment": "Al(CH3)", "formula": "AlCH3", "covered_by": "Al*, 16 in the cell, or 13.8 a nm²", "face": "Al₃Sc(111)", "about": "Part of a network of reactions for the thermal atomic layer deposition of Al3Sc on itself. The slab was cut from the crystal at rev-vdW-DF2's lattice (a = 4.094 Å), and is 7.3 Å thick, with its lowest 50% of atoms held and Al and Sc outermost. In rev-vdW-DF2 it had the lowest surface energy of 9 endings of 5 low-index faces that aren't polar, each in its smallest cell, at chemical potentials midway between those of the film's equilibria with its two neighbouring solids. In rev-vdW-DF2's tests of this slab with Cl, CO and an adatom, a finer k-mesh than the energies' moved an energy of adsorption by up to 0.03 eV (2.3%), a wider cell (where the site was the same) by 0.04 eV (2.8%), and more held layers by 0.11 eV (7.6%), where the percentages are of those energies' mean size.", "method": "Plane-wave PAW DFT in our DFT code. rev-vdW-DF2 made the structures and vibrations, from starts that learned potentials proposed, and r²SCAN+rVV10, optB88-vdW and RPBE are single points on those structures. optB88-vdW is close kin to rev-vdW-DF2, so their agreement shows little. RPBE has no dispersion, so it binds large fragments too weakly, to the slab and to each other. A star marks what is adsorbed. Energies are electronic, with no zero-point energy unless they say so. PET-MAD ran with D3 dispersion. The slab is Al48Sc16, with its lowest 32 atoms held, in a cell of 1.16 nm² by 27.5 Å, with a dipole correction. Its k-mesh is 2×2 shifted for structures and 3×3 shifted for energies, which are extrapolated from a Gaussian smearing of 0.2 eV. Each energy had a search for lower electronic states. rev-vdW-DF2's also tested for a magnet, and the other methods have spin only where it found one. In a bond or a structure the slab's atoms are marked (s) and the layer's (l), and z is from the slab's highest atom under the layer alone. Atoms count as bonded within 1.22 times the sum of their covalent radii plus 0.1 Å, and hollows of different stacking aren't told apart. Wavenumbers are with the slab held still, so by the reduced mass the stretch of a bond to one of its atoms is too low, by up to about half where that atom is much the lighter. The layer is held still too, so the stretch of a heavy atom's bond to one of its light atoms can be several times too low. The layer serves as the surface. Its atoms stay near their places in the lowest arrangement found in which all touch the slab, and none of the slab's moves by over about 1.8 Å. Each energy is taken against that layer alone. Whatever the equation names is added to the whole layer. Whether such a layer would form, or last at a process's temperature, isn't tested here.", "the_layer_alone_in_rev-vdW-DF2": {"copies_by_their_bonds": {"Al to 2 Al and 1 Sc": 12, "Al to 3 Al": 4}, "contacts_of_bonding_length_between_copies": {"Al–Al": 48}}, "known_errors": ["Against 9 binding energies of H, O and small molecules on Ru, Rh and Ir, derived from measurements, the mean absolute error was 0.33 eV (29% of the mean size) in rev-vdW-DF2, 0.49 (43%) in r²SCAN+rVV10, 0.33 (29%) in optB88-vdW and 0.29 (25%) in RPBE. In rev-vdW-DF2, all of them were too strong. RPBE's error is mostly that of NH₃ and two alkanes, which it binds too weakly or not at all. In rev-vdW-DF2, 7 differences between them of over 0.2 eV (0.61 on average) were 25% off, and 100% had the right sign. So rev-vdW-DF2 missed our pass mark (0.2 eV and 25%, with differences under 50% off and 85% right in sign). Trends between faces are barely tested. No measured case had a halogen, a precursor or a large ligand, or was on Mo or a compound.", "In all 26 whole reactions that were checked against tabulated enthalpies (of metal halides, carbonyls and RuO₄), all four methods put the way from the gaseous precursor to the film too far uphill, by a mean 1.6 to 1.9 eV a molecule (47% to 57% of the mean size). Their spread doesn't show this error, and how it's shared among the steps is unknown.", "That check is of clean faces. Among spectators only two values were checked, water's binding among O on Ru and CO's barrier to burning among O on Rh (with 0.44 of a layer, against the measured 0.5), and the mean absolute error was 0.18 eV (20% of the mean size) in rev-vdW-DF2, 0.33 (37%) in r²SCAN+rVV10, 0.18 (21%) in optB88-vdW and 0.27 (30%) in RPBE. These are too few for a pass.", "A lower arrangement may exist. A fragment that is no step's reactant has seldom had such a start.", "Of 161 random states and tops on covered faces, a search twice as long from another seed found one lower by over 0.1 eV for 29 (18%), by 1.12 eV at most, and only a higher one for 25. It found one for 1 of the 2 that had none.", "In 14 random cases with no spin in the narrower cells, VASP's r²SCAN+rVV10 gave the saddles' heights over their two ends within 0.008 eV of this program's on average (1.0% of their mean size), and 0.04 eV at worst."], "search": "The learned potential PET-MAD relaxed 40 starts, and then 16 changes to the lowest. Another learned potential relaxed the lowest again, with more starts. DFT relaxed 5 of the proposed structures.", "reaction": "Al(solid) + CH4(g) → Al(CH3)* + 0.5 H2(g)", "its_energy_eV": {"covered": {"rev-vdW-DF2": 0.32, "r²SCAN+rVV10": 0.41, "optB88-vdW": 0.18, "RPBE": 0.58, "range": "0.40 eV, 107% of their mean size (0.23 eV without RPBE)", "signs": "agree"}, "clean": {"rev-vdW-DF2": 0.07, "r²SCAN+rVV10": 0.03, "optB88-vdW": -0.04, "RPBE": 0.28}}, "rise_from_the_clean_face_eV": {"rev-vdW-DF2": 0.25, "r²SCAN+rVV10": 0.38, "optB88-vdW": 0.22, "RPBE": 0.29, "range": "0.16 eV, 56% of their mean size (0.16 eV without RPBE)", "signs": "agree"}, "in_rev-vdW-DF2": {"bonded": "Al to 3 Al", "bonded_on_the_clean_face": "Al to 3 Al", "bonds_to_the_slab_Å": {"Al1–Al(l)": [2.6, 2.6, 2.62]}, "own_bonds_Å": {"Al1–C2": 1.97, "C2–H3": 1.1, "C2–H4": 1.1, "C2–H5": 1.1}, "bader_charge_e": 0.57, "bader_charges_e": {"Al1": 1.26, "C2": -0.71, "H3": 0.01, "H4": 0.01, "H5": 0.01}, "work_function_eV": {"the_layer_alone": 4.29, "with_it": 4.24}, "wavenumbers_cm-1": "62 67 74 152 161 211 624 640 641 1160 1397 1398 2939 3019 3021", "structure_Å": "Al1 0.00 0.00 4.21; C2 0.01 0.00 6.18; H3 0.05 -1.03 6.57; H4 -0.90 0.48 6.57; H5 0.88 0.55 6.56; Al(l) 1.65 -0.96 2.42; Al(l) 0.03 1.85 2.39; Al(l) -1.59 -0.96 2.39"}, "run_times": ["a search for a fragment's layers with the learned potential PET-MAD (84 atoms): 1,716 s on 16 vCPUs (AMD EPYC).", "anneals by molecular dynamics, and relaxations with a learned potential, and not DFT (80 atoms): 52 s on one shared H100.", "relaxations with a learned potential, and not DFT, 2 runs (80 to 85 atoms): 1 to 11 s each on one shared H100.", "rev-vdW-DF2 relaxation of a slab in our DFT code, 9 runs (80 to 85 atoms): 29 to 545 s each on 16 vCPUs (AMD EPYC, Intel Xeon).", "rev-vdW-DF2 single point on a slab in our DFT code, with a search for lower electronic states, 5 runs (80 to 85 atoms): 17 to 558 s each on 16 vCPUs (AMD EPYC, Intel Xeon).", "a search for a fragment's poses with the learned potential PET-MAD (85 atoms): 210 s on 16 vCPUs (AMD EPYC).", "r²SCAN+rVV10 single point on a slab in our DFT code, with a search for lower electronic states, 2 runs (80 to 85 atoms): 192 to 232 s each on 16 vCPUs (Intel Xeon).", "optB88-vdW single point on a slab in our DFT code, with a search for lower electronic states, 2 runs (80 to 85 atoms): 36 to 52 s each on 16 vCPUs (AMD EPYC, Intel Xeon).", "RPBE single point on a slab in our DFT code, with a search for lower electronic states, 2 runs (80 to 85 atoms): 28 to 34 s each on 16 vCPUs (AMD EPYC, Intel Xeon).", "rev-vdW-DF2 force constants of an adsorbate by finite differences in our DFT code (85 atoms): 355 s on 16 vCPUs (AMD EPYC)."]}